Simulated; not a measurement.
{"formula": "LiTlPbF6", "space_group": "P312", "property": "spin–orbit splittings at the band edges", "method": {"name": "r²SCAN with spin–orbit coupling", "program": "dft", "known_error": "In our tests on 11 semiconductors with no atom heavier than tellurium, r²SCAN's split-off energies were typically 5% under the measured ones (in Carrier and Wei, arXiv:cond-mat/0403409), while its gaps are usually too narrow, and its spin splittings have had only one test against measurement (Sakano et al., arXiv:1205.3005)."}, "notes": ["The bands, and so the gap, were made self-consistent with spin–orbit coupling, with no atom moved.", "Coordinates of k are in the reciprocal axes of the conventional cell.", "The remaining notes are on the crystal's structure and ground state.", "The gap of a halide in r²SCAN is typically 25 to 35% too narrow, by our tests."], "values": {"r²SCAN_gap_without_the_coupling_eV": 3.13, "r²SCAN_gap_with_the_coupling_eV": 3.07, "valence_top_at": "near k = (0.67, −0.33, 0.21)", "conduction_bottom_at": "near k = (0.02, 0, 0.5)", "valence_spin_splitting_meV": 4, "conduction_spin_splitting_meV": 12, "conduction_spin_splitting_coefficient_α_eV_Å": 0.23}, "structure": {"cell": {"a": 5.482, "c": 5.301}, "sites": [["Li", "1a", 0, 0, 0], ["Tl", "1c", "1/3", "2/3", 0], ["Pb", "1f", "2/3", "1/3", 0.5], ["F", "6l", 0.0168, 0.3164, 0.2187]], "relaxed_in": "r²SCAN", "starting_structure": "a calculated one from the Alexandria database"}, "ground_state": {"method": "r²SCAN", "program": "dft", "energy_above_hull_meV_per_atom": 51, "magnetic_order": "none"}, "notes_on_the_results": {"notes": ["Without the coupling, neither edge is a threefold level that lies clear of the other bands, so no split-off energy is given.", "Spins at the valence edge: the band's two branches lie 3.5 meV apart. The edge is a valley away from the k-points at which time reversal makes them meet, so it has no linear coefficient. Of such points the band comes nearest to the edge at M, 273 meV lower, near which its branches part by 2αk, with α of 0.05 eV Å roughly along [0 2 −3] and under 0.05 across it.", "Spins at the conduction edge: the band's two branches lie 12 meV apart. The edge lies 0.028 Å⁻¹ from A, where time reversal makes them meet, and 3.1 meV lower than the band there. Near A they part by 2αk, with a linear coefficient α of 0.23 eV Å across [0 0 1] and next to nothing along it. The spins point towards the point or away from it, in a radial pattern. Their component along any one axis makes up at most 50% of their squared length, with each direction of k weighted by its splitting squared. Rashba's pattern makes up 0% of the spins' squared length, with the same weights."]}, "run_times": {"this_property": ["r²SCAN+SOC single point with band energies (9 atoms, 81 k-points, with a search for the band edges over many further k-points): 11 s on 16 vCPUs (Intel Xeon)."]}}